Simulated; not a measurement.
{"material": "amorphous Ge₄₀In₁₇Te₄₃", "nominal_atomic_percent": {"Ge": 40.0, "In": 17.0, "Te": 43.0}, "how_its_cells_were_made": "A learned potential (a NEP) cooled 6 melts of about 100 atoms (starting temperature 1200 K) at 0.7 K/ps, under 0.3 GPa, and another, PET-MAD, annealed them. VASP, in r²SCAN+rVV10 without spin, then relaxed each glass's atoms and volume at 0 K. The melts were cooled under a load, which was chosen to bring six trial glasses near their measured densities. So fast a quench leaves more disorder than a real glass has, and the composition may really crystallise or unmix.", "cell": "Number 6 of 6. One cell's values scatter about the glass's.", "atoms_in_the_cell": {"Ge": 41, "In": 18, "Te": 44}, "structure": {"method": "A learned potential's quench, last relaxed in r²SCAN+rVV10 by our DFT code.", "cubic_cell_side_angstrom": 14.497, "positions_angstrom": {"Ge": [[5.96, 1.62, 10.58], [11.71, 10.2, 9.88], [1.69, 5.55, 2.48], [6.2, 5.11, 1.46], [4.49, 5.25, 8.43], [0.83, 3.3, 1.54], [0.24, 12.31, 2.27], [4.6, 9.56, 9.88], [5.03, 2.37, 6.29], [11.06, 12.46, 14.06], [5.17, 0.06, 5.07], [10.58, 7.77, 3.9], [3.38, 5.98, 4.28], [6.92, 8.01, 4.14], [1.15, 4.42, 7.16], [2.09, 0.48, 4.74], [5.07, 9.48, 5.14], [10.49, 12.46, 9.72], [7.9, 3.35, 1.71], [0.39, 11.87, 12.83], [8.06, 2.1, 3.85], [8.22, 1.81, 14.31], [2.92, 6.33, 6.81], [5.78, 5.79, 3.78], [8.76, 8.93, 2.65], [7.59, 6.56, 14.49], [3.69, 10.83, 13.73], [4.15, 14.1, 10.48], [4.31, 8.5, 7.35], [8.86, 7.44, 5.63], [5.26, 7.78, 11.66], [8.95, 8.6, 0.19], [4.66, 2.77, 8.72], [12.35, 9.41, 4.49], [9.3, 9.38, 7.15], [6.76, 3.88, 5.09], [11.5, 5.85, 11.95], [8.61, 5.03, 6.28], [11.13, 7.82, 13.55], [13.25, 8.11, 9.1], [11.69, 5.62, 3.06]], "In": [[10.39, 6.11, 9.54], [7.8, 13.94, 5.58], [4.13, 11.98, 4.56], [12.51, 4.18, 13.9], [7.55, 12.44, 0.85], [0.48, 8.89, 4.88], [1.33, 11.34, 8.98], [0.06, 1.1, 11.91], [12.52, 14.29, 2.85], [0.32, 8.03, 13.08], [2.35, 6.47, 14.4], [10.67, 0.13, 8.14], [5.11, 3.91, 11.97], [0.42, 0.61, 8.28], [12.97, 3.68, 6.6], [7.85, 12.35, 9.26], [4.2, 0.19, 0.74], [11.6, 1.88, 12.18]], "Te": [[3.03, 8.54, 3.45], [8.69, 4.11, 8.71], [8.87, 3.01, 12.12], [13.99, 0.89, 5.57], [7.27, 11.07, 6.8], [1.34, 10.38, 0.5], [7.29, 6.01, 11.91], [9.78, 0.06, 1.1], [12.29, 2.26, 9.12], [1.63, 0.79, 1.96], [9.71, 5.11, 0.95], [9.3, 8.84, 9.77], [0.9, 3.68, 13.39], [14.31, 5.94, 4.3], [5.64, 11.91, 11.0], [7.77, 0.6, 8.34], [4.74, 8.28, 14.28], [13.99, 6.19, 10.94], [1.0, 8.76, 7.77], [10.62, 14.15, 5.37], [6.42, 6.99, 8.1], [12.38, 9.99, 12.62], [8.75, 11.45, 3.18], [13.49, 13.78, 14.19], [10.09, 13.84, 11.91], [5.39, 1.63, 2.95], [8.2, 10.62, 13.28], [12.99, 7.06, 0.75], [1.23, 11.88, 4.88], [4.15, 4.11, 0.24], [11.59, 10.63, 6.77], [13.79, 13.01, 9.86], [12.11, 6.52, 7.28], [6.46, 0.06, 13.47], [2.69, 3.15, 5.3], [4.71, 12.06, 1.69], [2.25, 9.84, 11.25], [1.98, 2.86, 9.32], [12.41, 10.92, 2.34], [3.32, 6.03, 10.8], [2.47, 13.88, 12.65], [12.79, 2.85, 2.01], [10.53, 3.74, 4.88], [3.09, 13.39, 8.09]]}}, "density": {"method": "The volume that VASP's r²SCAN+rVV10 gave after the learned potential's quench.", "known_error": "It was about 4% under the measured density in 32 chalcogenide glasses and films.", "g_per_cm3": 5.81}, "thermal_conductivity": {"method": "Calculated by the harmonic theory of Allen and Feldman, in r²SCAN+rVV10 without spin, by our plane-wave PAW DFT code. That relaxed the cell's atoms again at its volume, to 0.003 eV/Å, and found its force constants by perturbation theory, at 300 eV and Γ. They were interpolated to 4×4×4 wavevectors. The long-ranged forces of the Born charges are left out in this cell, where the filled and empty levels at that k-point, which may be a defect's, lie within 0.5 eV, and the levels there are smeared by 0.05 eV. A mode's diffusivity sums its couplings to the others by the heat flux, and we gave that sum's delta function a Gaussian's standard deviation of 0.32 meV, which is four spacings of the lower half of the modes. The modes have Bose–Einstein statistics, and the structure is frozen at every temperature. Anharmonicity, the long free paths of sound waves, any electrons' heat and a film's interfaces are left out.", "known_error": "It usually reads low, and it failed its check on changes. For about 35 chalcogenide glasses and films at room temperature, it gave a median of about 0.75 of the measured value, and 0.6 to 1.15 for eight in ten. Most bulk selenides read about 0.7, as did Ge₂Sb₂Te₅, the best-measured film, while one laboratory's films and two Te-rich glasses mostly read high. It followed the changes among bulk Ge–Ga–Se glasses, but among like tellurides it did worse than assuming none. Other temperatures are unchecked, and many such glasses soften or crystallise below 600 K.", "at_300_k_w_per_m_k": 0.195, "along_x_y_and_z_at_300_k_w_per_m_k": [0.206, 0.2, 0.179], "by_temperature_w_per_m_k": {"100 K": 0.179, "150 K": 0.188, "200 K": 0.192, "250 K": 0.194, "300 K": 0.195, "400 K": 0.196, "500 K": 0.196, "600 K": 0.197}}, "run_times": ["r²SCAN+rVV10 relaxation, perturbation theory and Allen–Feldman sums in our DFT code (103 atoms): 1,057 s on 16 vCPUs (AMD EPYC)."]}